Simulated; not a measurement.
{"formula": "LiClO4·3H2O", "space_group": "P6_3mc", "property": "orbital make-up of the electronic states", "method": {"name": "r²SCAN+rVV10, with Löwdin's projections of the states", "program": "our DFT code", "known_error": "In our tests on 61 crystals, our DFT code and VASP agreed within 0.05 eV on a centre and 1 point on a share nine times in ten, but another choice of orbitals often changes a share by 10 to 60% of itself, and typically moves a centre by 0.1 eV, or by 0.3 for an early metal's d and 0.7 for a metal's p."}, "notes": ["Our DFT code projects the states on free atoms' orbitals, made orthogonal by Löwdin's method, and our own script averages over energy, so counts and shares are approximate.", "A shell's centre is the mean energy of the middle 80% of its filled states, over all its element's atoms, and its marks are the means around their 10% and 90% points. Its count includes its share of the bonds, so a formally empty shell has one too.", "What a shell has below the lowest energy that is counted, as in the 2s bands of N, O and F, is left out, so its count can be short.", "Energies are from the valence-band top, and states are counted down to −12 eV. A shell may have gaps between its marks, so its centre is a mean and needn't be a level. Weight in a distant band can pull a mark far out, and the centre too.", "The shares of the highest filled and the lowest empty state are means over any states that are degenerate with them. Those within 0.3 eV can differ, since a flatter band nearby can outweigh that state.", "The remaining notes are on the crystal's structure and ground state.", "The gap in r²SCAN+rVV10 is typically 20 to 30% too narrow, by our tests."], "caution": "Some of these results are doubtful; see the notes after them.", "values": {"filled_shells": {"H 1s": {"electrons_per_atom": 0.4, "centre_eV": -6.18, "lower_mark_eV": -7.6, "upper_mark_eV": -3.4}, "Cl 3p": {"electrons_per_atom": 1.4, "centre_eV": -7.18, "lower_mark_eV": -7.5, "upper_mark_eV": -5.1}, "O 2p": {"electrons_per_atom": 4.9, "centre_eV": -2.78, "lower_mark_eV": -7.0, "upper_mark_eV": -0.2}}, "shares_within_0.3_eV_of_the_valence_band_top_percent": {"O 2p": 99, "the rest": 1}, "shares_within_0.3_eV_of_the_conduction_band_bottom_percent": {"H 1s": 30, "O 2p": 14, "the rest": 56}, "shares_of_the_highest_filled_state_percent": {"O 2p": 99, "the rest": 1}, "shares_of_the_lowest_empty_state_percent": {"H 1s": 30, "O 2p": 12, "the rest": 58}}, "structure": {"cell": {"a": 7.566, "c": 5.254}, "sites": [["Li", "2a", 0, 0, 0], ["H", "12d", 0.0653, 0.3345, 0.2561], ["Cl", "2b", "1/3", "2/3", 0.7268], ["O", "2b", "1/3", "2/3", 0.4525], ["O", "6c", 0.1227, 0.8773, 0.2499], ["O", "6c", 0.4375, 0.5625, 0.8218]], "relaxed_in": "r²SCAN+rVV10", "starting_structure": "a measured one from the Crystallography Open Database"}, "ground_state": {"method": "r²SCAN+rVV10", "program": "our DFT code", "energy_above_hull_meV_per_atom": 10, "magnetic_order": "none"}, "notes_on_the_results": {"notes": ["The rest of the states lies in shells that aren't named, such as most elements' outer s, or in no orbital, as between the atoms. At the conduction-band bottom it is so large that the named shells are a poor description. Most metals' empty p shells aren't projected on, so their neighbours' counts and shares take in part of that weight.", "The remaining notes are on the crystal's structure and ground state.", "Its volume ends 7% smaller than in the measured structure from which it began. The calculation leaves out thermal and zero-point expansion."]}, "run_times": {"this_property": ["Our DFT code, r²SCAN+rVV10 single point with density of states (30 atoms, 80 k-points, 891-point k-mesh for the density of states): 28 s on 16 vCPUs (AMD EPYC)."]}}